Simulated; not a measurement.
{"formula": "Cr6RuRh5", "space_group": "Immm", "property": "altermagnetism and spin splitting", "method": {"name": "r²SCAN", "program": "dft", "known_error": "Its classing of a given order agreed with a second analysis for all 137 antiferromagnets in our tests, so it is as sure as the calculated order and structure."}, "notes": ["The remaining notes are on the crystal's structure and ground state.", "r²SCAN puts the magnetic metals Cr, Fe and Co too low in energy beside many of their compounds, so one that has been made can seem unstable, most of all where that element is among its competing phases.", "r²SCAN can give a metal moments that are too large, or that the real one lacks, and can choose the wrong order.", "r²SCAN's large moments on Cr made several metals' volumes over 5% too large in our tests."], "structure": {"cell": {"a": 3.843, "b": 7.339, "c": 11.543}, "sites": [["Cr", "4g", 0, 0.2481, 0], ["Cr", "8l", 0, 0.2506, 0.3336], ["Ru", "2b", 0, 0.5, 0.5], ["Rh", "2c", 0.5, 0.5, 0], ["Rh", "4i", 0, 0, 0.1667], ["Rh", "4j", 0.5, 0, 0.3342]], "relaxed_in": "r²SCAN", "starting_structure": "a calculated one from the Alexandria database"}, "values": {"is_altermagnet": false, "largest_spin_moment_within_a_sphere_μB": 2.87}, "ground_state": {"method": "r²SCAN", "program": "dft", "energy_above_hull_meV_per_atom": 42, "magnetic_order": "antiferromagnetic"}, "notes_on_the_results": {"notes": ["In the calculated order, spins are opposed in all of the Cr1–Cr2 pairs at 2.72 Å and in all of the Cr2–Cr2 pairs at 2.72 Å. An element's sites are numbered as they come in the structure. The real crystal's pattern can be another.", "It isn't an altermagnet, since a translation takes one spin's atoms to the other's, which makes the two spins' bands the same at every k-point. None of the orders that were searched is one."]}}